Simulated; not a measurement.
{"formula": "Al2SiO5", "space_group": "Pnma", "property": "electronic permittivity and Born charges", "method": {"name": "HSE06 perturbation theory, with the ions held, on the structure from r²SCAN", "program": "dft", "known_error": "In our tests of HSE06 on 19 crystals without moments, the electronic permittivity was typically 2% from the measured one, and at worst 35% too low."}, "notes": ["The indices and the reflectance, at normal incidence, hold well below the gap and above the vibrations, and the polarisability is by Clausius and Mossotti's relation. A single permittivity is a mean over directions, and the single index and the reflectance follow from the mean electronic permittivity. The principal indices are listed lowest first, and the birefringence is their spread.", "Tensors have x along a and y in the plane of a and b, and a Born tensor is that of the atom at its site's listed position, with a row for each direction of the field. An element's sites are numbered in the structure's order.", "The structure's stability wasn't tested in HSE06.", "The remaining notes are on the crystal's structure and ground state.", "The gap in r²SCAN is typically 20 to 30% too narrow, by our tests."], "values": {"electronic_permittivity": 2.7, "refractive_index": 1.64, "principal_refractive_indices": [1.635, 1.637, 1.655], "birefringence": 0.019, "reflectance_below_the_gap": 0.059, "electronic_polarisability_Å3_per_formula_unit": 7.16, "electronic_permittivity_tensor": [[2.68, 0, 0], [0, 2.74, 0], [0, 0, 2.67]], "born_charges_e": [{"site": "Al1", "mean": 3.07, "tensor": [[3.15, -0.03, -0.2], [0.1, 3.16, -0.08], [0.04, -0.12, 2.9]]}, {"site": "Al2", "mean": 2.83, "tensor": [[2.66, 0, -0.06], [0, 2.96, 0], [0.01, 0, 2.88]]}, {"site": "Si", "mean": 3.22, "tensor": [[3.15, 0, 0], [0, 3.21, 0], [-0.03, 0, 3.3]]}, {"site": "O1", "mean": -1.77, "tensor": [[-2.03, 0, 0.76], [0, -1.34, 0], [0.73, 0, -1.93]]}, {"site": "O2", "mean": -1.88, "tensor": [[-1.53, 0, -0.24], [0, -1.96, 0], [-0.34, 0, -2.14]]}, {"site": "O3", "mean": -1.88, "tensor": [[-1.5, 0, 0.35], [0, -1.78, 0], [0.45, 0, -2.35]]}, {"site": "O4", "mean": -1.8, "tensor": [[-1.95, -0.16, 0.35], [-0.18, -2.12, 0.07], [0.31, 0.1, -1.33]]}]}, "measured": ["Measured: refractive index 1.65 (sillimanite, average over directions).", "Measured: refractive index 1.65 (sillimanite, average).", "Measured: refractive index 1.66 (sillimanite, at 589 nm).", "Measured: size of the birefringence 0.02 (sillimanite, at 589 nm, gamma minus alpha).", "Measured: size of the birefringence 0.02 (sillimanite, single crystal, at 589 nm)."], "structure": {"cell": {"a": 7.68, "b": 5.766, "c": 7.5}, "sites": [["Al", "4a", 0, 0, 0], ["Al", "4c", 0.1548, 0.25, 0.3574], ["Si", "4c", 0.3403, 0.25, 0.8464], ["O", "4c", 0.0018, 0.25, 0.5231], ["O", "4c", 0.0665, 0.25, 0.143], ["O", "4c", 0.4091, 0.25, 0.6399], ["O", "8d", 0.2227, 0.0142, 0.8743]], "relaxed_in": "r²SCAN", "starting_structure": "a measured one from the Crystallography Open Database"}, "ground_state": {"method": "r²SCAN", "program": "dft", "energy_above_hull_meV_per_atom": 0, "magnetic_order": "none"}, "run_times": {"this_property": ["HSE06 single point (32 atoms, 8 k-points): 20 s on 16 vCPUs (AMD EPYC).", "HSE06 DFPT permittivity and Born charges with their ground state (32 atoms, 8 k-points): 3.5 min on 16 vCPUs (Intel Xeon).", "Together these used 62 vCPU-minutes."]}}